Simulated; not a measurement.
{"formula": "Y4CoCu3", "space_group": "Pmm2", "property": "magnetic ground state among collinear orders", "method": {"name": "r²SCAN", "program": "dft", "known_error": "On metals of V to Ni other than oxides and halides in our tests, it told rightly whether a magnet has a net moment or is an antiferromagnet in 82 of 96, made strong magnets' net moments 14% too large on average, and gave moments to 13 of 22 that have no magnetic order. Its competing phases and elements may have used any of our builds. Put on one zero, their energies agreed within 0.13 meV per atom in nine of ten, but about one magnetic run in fifty ended in another state."}, "notes": ["The moments are spins alone, and a site's is that within a sphere whose radius is about 0.4 of its atom's shortest bond.", "A label such as Y1 counts that element's sites, in the structure's order.", "Moments that are too large can reverse the polarisation's sign, as they do in iron.", "r²SCAN puts the magnetic metals Cr, Fe and Co too low in energy beside many of their compounds, so one that has been made can seem unstable, most of all where that element is among its competing phases.", "In our tests r²SCAN made most magnetic metals' net moments too large, a few by over half. A weak moment can be several times too large, and even a large one may not be real."], "caution": "Some of these results are doubtful; see the notes after them.", "structure": {"cell": {"a": 3.726, "b": 4.435, "c": 10.272}, "sites": [["Y", "1a", 0, 0, 0], ["Y", "1b", 0, 0.5, 0.2871], ["Y", "1c", 0.5, 0, 0.5124], ["Y", "1d", 0.5, 0.5, 0.7854], ["Co", "1a", 0, 0, 0.7197], ["Cu", "1b", 0, 0.5, 0.5766], ["Cu", "1c", 0.5, 0, 0.2148], ["Cu", "1d", 0.5, 0.5, 0.0781]], "relaxed_in": "r²SCAN", "starting_structure": "a calculated one from the Alexandria database"}, "values": {"magnetic_order": "ferromagnetic", "kind_of_order_is_decided_in_this_method": false, "net_moment_μB_per_formula_unit": 0.56, "magnetisation_T": 0.038, "site_moments_μB": {"Y1": -0.05, "Y3": -0.1, "Y4": -0.14, "Co": 1.33}, "spin_polarisation_at_fermi_level_percent": -18, "list_of_orders": [{"order": "parallel spins", "energy_meV_per_magnetic_atom": 0}, {"order": "spins opposed in none of the Co–Co pairs at 3.74 Å, all at 4.44 Å and all at 10.23 Å", "energy_meV_per_magnetic_atom": 6.9}, {"order": "spins opposed in none of the Co–Co pairs at 3.74 Å, none at 4.44 Å and all at 10.23 Å", "energy_meV_per_magnetic_atom": 7.2}, {"order": "spins opposed in none of the Co–Co pairs at 3.74 Å, all at 4.44 Å and none at 10.23 Å", "energy_meV_per_magnetic_atom": 9.4}, {"order": "spins opposed in all of the Co–Co pairs at 3.74 Å, none at 4.44 Å and none at 10.23 Å", "energy_meV_per_magnetic_atom": 85}]}, "ground_state": {"method": "r²SCAN", "program": "dft", "energy_above_hull_meV_per_atom": 28}, "notes_on_the_results": {"notes": ["By their coarse meshes of k-points, the list's energies can be several meV off.", "The polarisation is averaged over about 0.1 eV, and is negative since it favours the minority spin.", "The magnetic order is undecided, since the lowest states are too close to rank with confidence. One of them has opposed spins and no net moment, and the values are for another.", "This is the lowest state found from 11 collinear starts. The list's distances and energies, per Co, are from rougher runs with fewer k-points, on the structure relaxed from parallel spins. With the two compared states relaxed and with the full k-points, the best other state lies 2.1 meV per Co higher. The list leaves out further states, from +58 up."]}}